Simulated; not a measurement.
{"material": "amorphous Al₀.₆In₀.₄O₁.₂₉N₀.₁₄ on 4H-SiC", "family": "amorphous insulators on GaN and silicon carbide", "design": {"channel": "4H-SiC", "host": "Al", "guest": "In", "share": 0.4, "nitrogen": 0.1}, "what": "one periodic stack of amorphous Al₀.₆In₀.₄O₁.₂₉N₀.₁₄ and 4H-SiC(0001), with two interfaces", "formula": "Al29In19C120H24N8O72Si120", "method": "Quenched from the melt with the learned potential PET-MAD, and partly relaxed in r²SCAN with the channel's inner planes held. The barriers use this stack's line-up, HSE06 edges for the channel, and dielectric-dependent PBE0 edges for the vibrating glass. The channel is two mirrored halves, whose backs are capped with hydrogen and face each other across a gap.", "check_against_measurements": {"summary": "Barriers for holes were compared with 18 photoemission values from three groups, mostly of simple oxides on GaN. A change of insulator within one group's values was 0.63 eV off, against 1.03 eV for predicting no change, but among the metal oxides alone it was hardly better than predicting no change. Barriers for electrons failed the same check (1.6 eV off, no better than no change), and oxynitrides, the interface's own dipole and the other properties are unchecked.", "properties": {"barrier for holes": {"bar": "missed, with an error in a change of 0.63 eV, where 0.5 was allowed and predicting no change gives 1.03", "least_change_taken_as_resolved": "0.65 eV"}}, "failed": {"barrier for electrons": "an error in a change of 1.63 eV, against a bar of 0.50 and 1.60 for predicting no change"}}, "known_limit": "Against 12 measured cases on GaN and SiC, ten of this method's conduction edges were within about 0.8 eV, as often high as low. MgO's was about 3 eV too low, and that of an oxide of Al and Ti 1.5 eV too high. So a change in the barrier for electrons between insulators was no better than predicting none.", "caveats": ["By our own rule, a cell is partly crystallised if its cations' strongest Bragg peak is over half a perfect crystal's. Glassy ones have 0.15 to 0.4 of it, and some lie between.", "The hybrid's gaps of these glasses can miss those of real films by about 2 eV either way. Silica's is 9.9 eV against a measured 8.9 (Afanas'ev and Stesmans, 2000), and MgO's barriers on GaN are 2.3 eV for holes and 0.1 for electrons, against a measured 1.2 and 2.8 (Supardan and colleagues, 2019)."], "against_photoemission": "This very pair wasn't compared. In the check's Al₂O₃ on 4H-SiC, the insulator's conduction edge over the channel's valence edge is 0.82 eV below one group's measured value, and the barrier for holes is 0.71 eV above one group's measured value. Nitrogen moves the valence edge, and this design may miss by another amount.", "quench_ps": 13.8, "partly_crystallised": false, "strongest_bragg_peak_of_the_cations": 0.314, "barriers_ev": {"electrons": -1.003, "holes": 1.772}, "r2scan_gap_at_one_k_point_ev": 1.591, "largest_force_left_ev_angstrom": 0.102, "structure_from_learned_potential": {"lattice_angstrom": [[9.228, 5.328, 0.0], [-9.228, 5.328, 0.0], [0.0, 0.0, 46.485]], "sites_fractional": [["Si", 0.9962, 0.5036, 0.5891], ["Si", 0.1643, 0.8336, 0.5905], ["Si", 0.9955, 0.9995, 0.5913], ["Si", 0.1633, 0.3389, 0.5923], ["Si", 0.329, 0.6683, 0.5893], ["Si", 0.3344, 0.1689, 0.5913], ["Si", 0.4999, 0.5063, 0.5899], ["Si", 0.6645, 0.8343, 0.5883], ["Si", 0.4968, 0.0025, 0.5898], ["Si", 0.6673, 0.3387, 0.5902], ["Si", 0.8315, 0.6697, 0.5895], ["Si", 0.8284, 0.1697, 0.5891], ["C", 0.1645, 0.6687, 0.5758], ["C", 0.3299, 0.0017, 0.5765], ["C", 0.1647, 0.1695, 0.579], ["C", 0.33, 0.5016, 0.5767], ["C", 0.4969, 0.8342, 0.5761], ["C", 0.4988, 0.3369, 0.5771], ["C", 0.6652, 0.6689, 0.5752], ["C", 0.8321, 0.003, 0.5764], ["C", 0.6636, 0.1697, 0.5758], ["C", 0.8316, 0.5034, 0.5757], ["C", 0.0001, 0.8371, 0.5766], ["C", 0.9976, 0.3353, 0.5766], ["Si", 0.1664, 0.6671, 0.5353], ["Si", 0.3325, 0.0004, 0.5358], ["Si", 0.1663, 0.1672, 0.5366], ["Si", 0.3324, 0.5, 0.5358], ["Si", 0.4992, 0.8332, 0.5354], ["Si", 0.4998, 0.3338, 0.536], ["Si", 0.6662, 0.6666, 0.5352], ["Si", 0.8335, 0.0006, 0.5355], ["Si", 0.6661, 0.1673, 0.5355], ["Si", 0.8329, 0.5004, 0.5354], ["Si", 0.0004, 0.8344, 0.5358], ["Si", 0.9998, 0.3336, 0.5357], ["C", 0.1667, 0.5, 0.5219], ["C", 0.3333, 0.8333, 0.5219], ["C", 0.1667, 1.0, 0.5219], ["C", 0.3333, 0.3333, 0.5219], ["C", 0.5, 0.6667, 0.5219], ["C", 0.5, 0.1667, 0.5219], ["C", 0.6667, 0.5, 0.5219], ["C", 0.8333, 0.8333, 0.5219], ["C", 0.6667, 1.0, 0.5219], ["C", 0.8333, 0.3333, 0.5219], ["C", 0.0, 0.6667, 0.5219], ["C", 0.0, 0.1667, 0.5219], ["Si", 0.1667, 0.5, 0.4812], ["Si", 0.3333, 0.8333, 0.4812], ["Si", 0.1667, 1.0, 0.4812], ["Si", 0.3333, 0.3333, 0.4812], ["Si", 0.5, 0.6667, 0.4812], ["Si", 0.5, 0.1667, 0.4812], ["Si", 0.6667, 0.5, 0.4812], ["Si", 0.8333, 0.8333, 0.4812], ["Si", 0.6667, 1.0, 0.4812], ["Si", 0.8333, 0.3333, 0.4812], ["Si", 0.0, 0.6667, 0.4812], ["Si", 0.0, 0.1667, 0.4812], ["C", 0.1667, 0.6667, 0.4676], ["C", 0.3333, 0.0, 0.4676], ["C", 0.1667, 0.1667, 0.4676], ["C", 0.3333, 0.5, 0.4676], ["C", 0.5, 0.8333, 0.4676], ["C", 0.5, 0.3333, 0.4676], ["C", 0.6667, 0.6667, 0.4676], ["C", 0.8333, 0.0, 0.4676], ["C", 0.6667, 0.1667, 0.4676], ["C", 0.8333, 0.5, 0.4676], ["C", 0.0, 0.8333, 0.4676], ["C", 0.0, 0.3333, 0.4676], ["Si", 0.1667, 0.6667, 0.427], ["Si", 0.3333, 0.0, 0.427], ["Si", 0.1667, 0.1667, 0.427], ["Si", 0.3333, 0.5, 0.427], ["Si", 0.5, 0.8333, 0.427], ["Si", 0.5, 0.3333, 0.427], ["Si", 0.6667, 0.6667, 0.427], ["Si", 0.8333, 0.0, 0.427], ["Si", 0.6667, 0.1667, 0.427], ["Si", 0.8333, 0.5, 0.427], ["Si", 0.0, 0.8333, 0.427], ["Si", 0.0, 0.3333, 0.427], ["C", 1.0, 0.5, 0.4136], ["C", 0.1667, 0.8333, 0.4136], ["C", 0.0, 0.0, 0.4136], ["C", 0.1667, 0.3333, 0.4136], ["C", 0.3333, 0.6667, 0.4136], ["C", 0.3333, 0.1667, 0.4136], ["C", 0.5, 0.5, 0.4136], ["C", 0.6667, 0.8333, 0.4136], ["C", 0.5, 1.0, 0.4136], ["C", 0.6667, 0.3333, 0.4136], ["C", 0.8333, 0.6667, 0.4136], ["C", 0.8333, 0.1667, 0.4136], ["Si", 1.0, 0.5, 0.3729], ["Si", 0.1667, 0.8333, 0.3729], ["Si", 0.0, 0.0, 0.3729], ["Si", 0.1667, 0.3333, 0.3729], ["Si", 0.3333, 0.6667, 0.3729], ["Si", 0.3333, 0.1667, 0.3729], ["Si", 0.5, 0.5, 0.3729], ["Si", 0.6667, 0.8333, 0.3729], ["Si", 0.5, 1.0, 0.3729], ["Si", 0.6667, 0.3333, 0.3729], ["Si", 0.8333, 0.6667, 0.3729], ["Si", 0.8333, 0.1667, 0.3729], ["C", 0.1667, 0.6667, 0.3593], ["C", 0.3333, 0.0, 0.3593], ["C", 0.1667, 0.1667, 0.3593], ["C", 0.3333, 0.5, 0.3593], ["C", 0.5, 0.8333, 0.3593], ["C", 0.5, 0.3333, 0.3593], ["C", 0.6667, 0.6667, 0.3593], ["C", 0.8333, 0.0, 0.3593], ["C", 0.6667, 0.1667, 0.3593], ["C", 0.8333, 0.5, 0.3593], ["C", 0.0, 0.8333, 0.3593], ["C", 0.0, 0.3333, 0.3593], ["H", 0.1667, 0.6667, 0.3363], ["H", 0.3333, 0.0, 0.3363], ["H", 0.1667, 0.1667, 0.3363], ["H", 0.3333, 0.5, 0.3363], ["H", 0.5, 0.8333, 0.3363], ["H", 0.5, 0.3333, 0.3363], ["H", 0.6667, 0.6667, 0.3363], ["H", 0.8333, 0.0, 0.3363], ["H", 0.6667, 0.1667, 0.3363], ["H", 0.8333, 0.5, 0.3363], ["H", 0.0, 0.8333, 0.3363], ["H", 0.0, 0.3333, 0.3363], ["Si", 0.001, 0.499, 0.0027], ["Si", 0.1686, 0.8376, 0.0009], ["Si", 0.0008, 0.0056, 0.9997], ["Si", 0.1651, 0.3339, 0.9983], ["Si", 0.3325, 0.6696, 0.9983], ["Si", 0.3305, 0.1675, 0.9988], ["Si", 0.5014, 0.5083, 0.9978], ["Si", 0.6698, 0.8347, 0.9988], ["Si", 0.4977, 0.0043, 0.9976], ["Si", 0.6726, 0.3434, 0.9971], ["Si", 0.8367, 0.6713, 0.0011], ["Si", 0.8325, 0.1678, 0.0004], ["C", 0.167, 0.6699, 0.0143], ["C", 0.3339, 0.0033, 0.0142], ["C", 0.1676, 0.1698, 0.0138], ["C", 0.3323, 0.5023, 0.0126], ["C", 0.5014, 0.8375, 0.0121], ["C", 0.5016, 0.3377, 0.011], ["C", 0.668, 0.6691, 0.0142], ["C", 0.8326, 0.0015, 0.0139], ["C", 0.6656, 0.1719, 0.012], ["C", 0.834, 0.5023, 0.0145], ["C", 0.0025, 0.8394, 0.0139], ["C", 0.9996, 0.3321, 0.0149], ["Si", 0.1673, 0.6675, 0.0542], ["Si", 0.3337, 0.0007, 0.0539], ["Si", 0.1666, 0.1671, 0.0537], ["Si", 0.3331, 0.5002, 0.0531], ["Si", 0.5003, 0.8342, 0.0529], ["Si", 0.5005, 0.3343, 0.0526], ["Si", 0.6663, 0.6668, 0.0539], ["Si", 0.8335, 0.0001, 0.0539], ["Si", 0.666, 0.1678, 0.0531], ["Si", 0.8325, 0.4996, 0.0543], ["Si", 0.0006, 0.835, 0.0541], ["Si", 0.0002, 0.3326, 0.0544], ["C", 0.1667, 0.5, 0.0676], ["C", 0.3333, 0.8333, 0.0676], ["C", 0.1667, 1.0, 0.0676], ["C", 0.3333, 0.3333, 0.0676], ["C", 0.5, 0.6667, 0.0676], ["C", 0.5, 0.1667, 0.0676], ["C", 0.6667, 0.5, 0.0676], ["C", 0.8333, 0.8333, 0.0676], ["C", 0.6667, 1.0, 0.0676], ["C", 0.8333, 0.3333, 0.0676], ["C", 0.0, 0.6667, 0.0676], ["C", 0.0, 0.1667, 0.0676], ["Si", 0.1667, 0.5, 0.1083], ["Si", 0.3333, 0.8333, 0.1083], ["Si", 0.1667, 1.0, 0.1083], ["Si", 0.3333, 0.3333, 0.1083], ["Si", 0.5, 0.6667, 0.1083], ["Si", 0.5, 0.1667, 0.1083], ["Si", 0.6667, 0.5, 0.1083], ["Si", 0.8333, 0.8333, 0.1083], ["Si", 0.6667, 1.0, 0.1083], ["Si", 0.8333, 0.3333, 0.1083], ["Si", 0.0, 0.6667, 0.1083], ["Si", 0.0, 0.1667, 0.1083], ["C", 0.1667, 0.6667, 0.1219], ["C", 0.3333, 0.0, 0.1219], ["C", 0.1667, 0.1667, 0.1219], ["C", 0.3333, 0.5, 0.1219], ["C", 0.5, 0.8333, 0.1219], ["C", 0.5, 0.3333, 0.1219], ["C", 0.6667, 0.6667, 0.1219], ["C", 0.8333, 0.0, 0.1219], ["C", 0.6667, 0.1667, 0.1219], ["C", 0.8333, 0.5, 0.1219], ["C", 0.0, 0.8333, 0.1219], ["C", 0.0, 0.3333, 0.1219], ["Si", 0.1667, 0.6667, 0.1625], ["Si", 0.3333, 0.0, 0.1625], ["Si", 0.1667, 0.1667, 0.1625], ["Si", 0.3333, 0.5, 0.1625], ["Si", 0.5, 0.8333, 0.1625], ["Si", 0.5, 0.3333, 0.1625], ["Si", 0.6667, 0.6667, 0.1625], ["Si", 0.8333, 0.0, 0.1625], ["Si", 0.6667, 0.1667, 0.1625], ["Si", 0.8333, 0.5, 0.1625], ["Si", 0.0, 0.8333, 0.1625], ["Si", 0.0, 0.3333, 0.1625], ["C", 1.0, 0.5, 0.1759], ["C", 0.1667, 0.8333, 0.1759], ["C", 0.0, 0.0, 0.1759], ["C", 0.1667, 0.3333, 0.1759], ["C", 0.3333, 0.6667, 0.1759], ["C", 0.3333, 0.1667, 0.1759], ["C", 0.5, 0.5, 0.1759], ["C", 0.6667, 0.8333, 0.1759], ["C", 0.5, 1.0, 0.1759], ["C", 0.6667, 0.3333, 0.1759], ["C", 0.8333, 0.6667, 0.1759], ["C", 0.8333, 0.1667, 0.1759], ["Si", 1.0, 0.5, 0.2167], ["Si", 0.1667, 0.8333, 0.2167], ["Si", 0.0, 0.0, 0.2167], ["Si", 0.1667, 0.3333, 0.2167], ["Si", 0.3333, 0.6667, 0.2167], ["Si", 0.3333, 0.1667, 0.2167], ["Si", 0.5, 0.5, 0.2167], ["Si", 0.6667, 0.8333, 0.2167], ["Si", 0.5, 1.0, 0.2167], ["Si", 0.6667, 0.3333, 0.2167], ["Si", 0.8333, 0.6667, 0.2167], ["Si", 0.8333, 0.1667, 0.2167], ["C", 0.1667, 0.6667, 0.2302], ["C", 0.3333, 0.0, 0.2302], ["C", 0.1667, 0.1667, 0.2302], ["C", 0.3333, 0.5, 0.2302], ["C", 0.5, 0.8333, 0.2302], ["C", 0.5, 0.3333, 0.2302], ["C", 0.6667, 0.6667, 0.2302], ["C", 0.8333, 0.0, 0.2302], ["C", 0.6667, 0.1667, 0.2302], ["C", 0.8333, 0.5, 0.2302], ["C", 0.0, 0.8333, 0.2302], ["C", 0.0, 0.3333, 0.2302], ["H", 0.1667, 0.6667, 0.2532], ["H", 0.3333, 0.0, 0.2532], ["H", 0.1667, 0.1667, 0.2532], ["H", 0.3333, 0.5, 0.2532], ["H", 0.5, 0.8333, 0.2532], ["H", 0.5, 0.3333, 0.2532], ["H", 0.6667, 0.6667, 0.2532], ["H", 0.8333, 0.0, 0.2532], ["H", 0.6667, 0.1667, 0.2532], ["H", 0.8333, 0.5, 0.2532], ["H", 0.0, 0.8333, 0.2532], ["H", 0.0, 0.3333, 0.2532], ["O", 0.5336, 0.7493, 0.9123], ["Al", 0.3257, 0.0085, 0.9468], ["O", 0.7622, 0.4387, 0.6898], ["Al", 0.4057, 0.5523, 0.708], ["In", 0.0057, 0.1104, 0.9448], ["Al", 0.0381, 0.6095, 0.8842], ["Al", 0.2219, 0.935, 0.7616], ["O", 0.6702, 0.1959, 0.7899], ["O", 0.9689, 0.8037, 0.6743], ["O", 0.4331, 0.7245, 0.7191], ["In", 0.4729, 0.5614, 0.8255], ["O", 0.4465, 0.9718, 0.8559], ["O", 0.4608, 0.2534, 0.8911], ["O", 0.5039, 0.9009, 0.8067], ["O", 0.6964, 0.6195, 0.9193], ["Al", 0.603, 0.0855, 0.8239], ["Al", 0.5714, 0.3467, 0.7068], ["In", 0.8094, 0.9515, 0.8162], ["N", 0.409, 0.5859, 0.7821], ["O", 0.3128, 0.1468, 0.9644], ["In", 0.1495, 0.6603, 0.9415], ["N", 0.0147, 0.7637, 0.8715], ["O", 0.005, 0.994, 0.9061], ["Al", 0.0979, 0.3071, 0.7175], ["O", 0.0312, 0.5839, 0.7225], ["O", 0.6461, 0.1674, 0.6668], ["O", 0.7588, 0.0907, 0.8381], ["O", 0.8309, 0.1617, 0.9658], ["O", 0.1109, 0.0139, 0.7523], ["O", 0.9648, 0.3882, 0.6703], ["Al", 0.5326, 0.6802, 0.6483], ["O", 0.9764, 0.9873, 0.6275], ["O", 0.7957, 0.0177, 0.6709], ["Al", 0.5938, 0.6855, 0.94], ["Al", 0.3622, 0.836, 0.6477], ["O", 0.4087, 0.6823, 0.8528], ["O", 0.2282, 0.0529, 0.8567], ["O", 0.5641, 0.3922, 0.7881], ["O", 0.1889, 0.2807, 0.8017], ["O", 0.073, 0.8019, 0.7835], ["In", 0.7784, 0.655, 0.7029], ["Al", 0.7868, 0.3381, 0.6522], ["Al", 0.7864, 0.5493, 0.94], ["O", 0.3872, 0.5464, 0.6707], ["Al", 0.4515, 0.3971, 0.8768], ["N", 0.9282, 0.5416, 0.9175], ["O", 0.4574, 0.2651, 0.6768], ["O", 0.6817, 0.8306, 0.9645], ["Al", 0.1331, 0.8247, 0.663], ["In", 0.333, 0.3387, 0.6542], ["Al", 0.3894, 0.6542, 0.8908], ["O", 0.1527, 0.2906, 0.7517], ["O", 0.2173, 0.4956, 0.7162], ["O", 0.6653, 0.8333, 0.6238], ["O", 0.1691, 0.8224, 0.6257], ["In", 0.5925, 0.5655, 0.7625], ["N", 0.1597, 0.3536, 0.63], ["N", 0.4939, 0.9995, 0.6261], ["O", 0.2629, 0.9569, 0.9121], ["In", 0.8652, 0.0674, 0.8786], ["In", 0.6502, 0.8908, 0.7038], ["O", 0.8202, 0.6228, 0.7486], ["O", 0.5166, 0.8397, 0.6651], ["Al", 0.0933, 0.138, 0.7763], ["O", 0.3177, 0.9574, 0.6698], ["O", 0.3446, 0.4681, 0.8933], ["O", 0.8331, 0.6821, 0.6239], ["In", 0.7794, 0.1586, 0.7575], ["O", 0.5997, 0.2638, 0.7363], ["Al", 0.1842, 0.1876, 0.8348], ["In", 0.0857, 0.8495, 0.8287], ["In", 0.9826, 0.5912, 0.7669], ["Al", 0.9111, 0.4237, 0.7044], ["O", 0.1931, 0.6848, 0.6731], ["O", 0.1979, 0.7266, 0.827], ["O", 0.3516, 0.3438, 0.8441], ["O", 0.7027, 0.3746, 0.9615], ["O", 0.0521, 0.0185, 0.8128], ["O", 0.9177, 0.2845, 0.7245], ["Al", 0.2285, 0.673, 0.7143], ["In", 0.6846, 0.4302, 0.8261], ["O", 0.8533, 0.6768, 0.9671], ["In", 0.1219, 0.3711, 0.8849], ["O", 0.8979, 0.0682, 0.7758], ["O", 0.8982, 0.539, 0.8115], ["O", 0.3476, 0.1737, 0.6269], ["O", 0.4782, 0.0132, 0.9632], ["Al", 0.6588, 0.0207, 0.6472], ["O", 0.5655, 0.2183, 0.8387], ["O", 0.7752, 0.8248, 0.7254], ["O", 0.5, 0.5244, 0.6249], ["O", 0.0597, 0.2032, 0.8564], ["O", 0.2128, 0.6361, 0.899], ["O", 0.1513, 0.3181, 0.9641], ["O", 0.0939, 0.4866, 0.7889], ["O", 0.3229, 0.6721, 0.9639], ["Al", 0.5361, 0.227, 0.7717], ["O", 0.179, 0.8448, 0.9655], ["O", 0.6147, 0.9745, 0.7414], ["O", 0.6899, 0.7209, 0.6695], ["N", 0.6178, 0.5386, 0.8553], ["O", 0.8163, 0.1683, 0.625], ["O", 0.0052, 0.4902, 0.9683], ["O", 0.264, 0.8059, 0.7442], ["Al", 0.058, 0.5413, 0.8231], ["O", 0.3697, 0.0739, 0.7779], ["In", 0.9899, 0.1727, 0.6536], ["Al", 0.8479, 0.8177, 0.6471], ["Al", 0.1267, 0.949, 0.8902], ["In", 0.7898, 0.7041, 0.8791], ["O", 0.138, 0.2364, 0.6873], ["Al", 0.4605, 0.1286, 0.6531], ["In", 0.4516, 0.8024, 0.765], ["O", 0.5139, 0.5328, 0.9637], ["O", 0.6775, 0.3468, 0.6251], ["In", 0.8642, 0.328, 0.9369], ["O", 0.9956, 0.5055, 0.6242], ["O", 0.7949, 0.8752, 0.858], ["O", 0.3179, 0.6681, 0.6259], ["Al", 0.424, 0.1213, 0.8654], ["Al", 0.2199, 0.4275, 0.7793], ["N", 0.947, 0.2247, 0.9114], ["Al", 0.1367, 0.5151, 0.6468], ["Al", 0.3822, 0.8144, 0.8361], ["O", 0.0277, 0.4775, 0.8586], ["N", 0.5391, 0.4985, 0.7187], ["In", 0.8977, 0.8477, 0.761], ["O", 0.7322, 0.7575, 0.7923]]}, "structure_after_r2scan": {"lattice_angstrom": [[9.228, 5.328, 0.0], [-9.228, 5.328, 0.0], [0.0, 0.0, 46.485]], "sites_fractional": [["Si", 0.9952, 0.499, 0.5885], ["Si", 0.1641, 0.8304, 0.5903], ["Si", 0.9956, 0.9956, 0.5908], ["Si", 0.1637, 0.3349, 0.5919], ["Si", 0.3286, 0.6648, 0.5889], ["Si", 0.3349, 0.1654, 0.5909], ["Si", 0.5003, 0.5036, 0.5894], ["Si", 0.6632, 0.8313, 0.588], ["Si", 0.4969, 0.9985, 0.5895], ["Si", 0.6665, 0.335, 0.5894], ["Si", 0.8312, 0.6667, 0.5892], ["Si", 0.8291, 0.1668, 0.5879], ["C", 0.1635, 0.6652, 0.5759], ["C", 0.3299, 0.9984, 0.5765], ["C", 0.1648, 0.166, 0.5789], ["C", 0.3301, 0.4988, 0.5765], ["C", 0.4961, 0.8309, 0.5757], ["C", 0.4986, 0.3343, 0.5769], ["C", 0.6655, 0.6669, 0.5751], ["C", 0.832, 0.0, 0.5764], ["C", 0.6635, 0.1663, 0.5754], ["C", 0.8313, 0.5008, 0.5756], ["C", 0.9998, 0.8338, 0.5764], ["C", 0.998, 0.3324, 0.5761], ["Si", 0.1661, 0.6666, 0.5353], ["Si", 0.3325, 0.9997, 0.5358], ["Si", 0.1663, 0.1664, 0.5365], ["Si", 0.3324, 0.4995, 0.5357], ["Si", 0.4989, 0.8325, 0.5353], ["Si", 0.4998, 0.3334, 0.5358], ["Si", 0.6662, 0.6664, 0.5351], ["Si", 0.8334, 1.0, 0.5354], ["Si", 0.6659, 0.1666, 0.5352], ["Si", 0.8329, 0.5001, 0.5352], ["Si", 0.0005, 0.8339, 0.5357], ["Si", 0.0001, 0.3331, 0.5354], ["C", 0.1667, 0.5, 0.5219], ["C", 0.3333, 0.8333, 0.5219], ["C", 0.1667, 1.0, 0.5219], ["C", 0.3333, 0.3333, 0.5219], ["C", 0.5, 0.6667, 0.5219], ["C", 0.5, 0.1667, 0.5219], ["C", 0.6667, 0.5, 0.5219], ["C", 0.8333, 0.8333, 0.5219], ["C", 0.6667, 1.0, 0.5219], ["C", 0.8333, 0.3333, 0.5219], ["C", 0.0, 0.6667, 0.5219], ["C", 0.0, 0.1667, 0.5219], ["Si", 0.1667, 0.5, 0.4812], ["Si", 0.3333, 0.8333, 0.4812], ["Si", 0.1667, 1.0, 0.4812], ["Si", 0.3333, 0.3333, 0.4812], ["Si", 0.5, 0.6667, 0.4812], ["Si", 0.5, 0.1667, 0.4812], ["Si", 0.6667, 0.5, 0.4812], ["Si", 0.8333, 0.8333, 0.4812], ["Si", 0.6667, 1.0, 0.4812], ["Si", 0.8333, 0.3333, 0.4812], ["Si", 0.0, 0.6667, 0.4812], ["Si", 0.0, 0.1667, 0.4812], ["C", 0.1667, 0.6667, 0.4676], ["C", 0.3333, 0.0, 0.4676], ["C", 0.1667, 0.1667, 0.4676], ["C", 0.3333, 0.5, 0.4676], ["C", 0.5, 0.8333, 0.4676], ["C", 0.5, 0.3333, 0.4676], ["C", 0.6667, 0.6667, 0.4676], ["C", 0.8333, 0.0, 0.4676], ["C", 0.6667, 0.1667, 0.4676], ["C", 0.8333, 0.5, 0.4676], ["C", 0.0, 0.8333, 0.4676], ["C", 0.0, 0.3333, 0.4676], ["Si", 0.1667, 0.6667, 0.427], ["Si", 0.3333, 0.0, 0.427], ["Si", 0.1667, 0.1667, 0.427], ["Si", 0.3333, 0.5, 0.427], ["Si", 0.5, 0.8333, 0.427], ["Si", 0.5, 0.3333, 0.427], ["Si", 0.6667, 0.6667, 0.427], ["Si", 0.8333, 0.0, 0.427], ["Si", 0.6667, 0.1667, 0.427], ["Si", 0.8333, 0.5, 0.427], ["Si", 0.0, 0.8333, 0.427], ["Si", 0.0, 0.3333, 0.427], ["C", 1.0, 0.5, 0.4136], ["C", 0.1667, 0.8333, 0.4136], ["C", 0.0, 0.0, 0.4136], ["C", 0.1667, 0.3333, 0.4136], ["C", 0.3333, 0.6667, 0.4136], ["C", 0.3333, 0.1667, 0.4136], ["C", 0.5, 0.5, 0.4136], ["C", 0.6667, 0.8333, 0.4136], ["C", 0.5, 1.0, 0.4136], ["C", 0.6667, 0.3333, 0.4136], ["C", 0.8333, 0.6667, 0.4136], ["C", 0.8333, 0.1667, 0.4136], ["Si", 1.0, 0.5, 0.3729], ["Si", 0.1667, 0.8333, 0.3729], ["Si", 0.0, 0.0, 0.3729], ["Si", 0.1667, 0.3333, 0.3729], ["Si", 0.3333, 0.6667, 0.3729], ["Si", 0.3333, 0.1667, 0.3729], ["Si", 0.5, 0.5, 0.3729], ["Si", 0.6667, 0.8333, 0.3729], ["Si", 0.5, 1.0, 0.3729], ["Si", 0.6667, 0.3333, 0.3729], ["Si", 0.8333, 0.6667, 0.3729], ["Si", 0.8333, 0.1667, 0.3729], ["C", 0.1667, 0.6667, 0.3593], ["C", 0.3333, 0.0, 0.3593], ["C", 0.1667, 0.1667, 0.3593], ["C", 0.3333, 0.5, 0.3593], ["C", 0.5, 0.8333, 0.3593], ["C", 0.5, 0.3333, 0.3593], ["C", 0.6667, 0.6667, 0.3593], ["C", 0.8333, 0.0, 0.3593], ["C", 0.6667, 0.1667, 0.3593], ["C", 0.8333, 0.5, 0.3593], ["C", 0.0, 0.8333, 0.3593], ["C", 0.0, 0.3333, 0.3593], ["H", 0.1667, 0.6667, 0.3363], ["H", 0.3333, 0.0, 0.3363], ["H", 0.1667, 0.1667, 0.3363], ["H", 0.3333, 0.5, 0.3363], ["H", 0.5, 0.8333, 0.3363], ["H", 0.5, 0.3333, 0.3363], ["H", 0.6667, 0.6667, 0.3363], ["H", 0.8333, 0.0, 0.3363], ["H", 0.6667, 0.1667, 0.3363], ["H", 0.8333, 0.5, 0.3363], ["H", 0.0, 0.8333, 0.3363], ["H", 0.0, 0.3333, 0.3363], ["Si", 0.0023, 0.4968, 0.0024], ["Si", 0.1714, 0.8342, 0.001], ["Si", 0.0022, 0.9999, 0.0085], ["Si", 0.1662, 0.3317, 0.999], ["Si", 0.3336, 0.6667, 0.998], ["Si", 0.3322, 0.1633, 0.9986], ["Si", 0.5025, 0.5052, 0.9977], ["Si", 0.6695, 0.8302, 0.9985], ["Si", 0.5, 0.0018, 0.9975], ["Si", 0.6736, 0.3404, 0.9971], ["Si", 0.8363, 0.667, 0.0011], ["Si", 0.837, 0.1666, 0.9999], ["C", 0.1682, 0.667, 0.0139], ["C", 0.3356, 0.0009, 0.0139], ["C", 0.1696, 0.1677, 0.0139], ["C", 0.3336, 0.4996, 0.0122], ["C", 0.503, 0.835, 0.0115], ["C", 0.5016, 0.3343, 0.0104], ["C", 0.669, 0.6665, 0.0139], ["C", 0.8335, 0.9987, 0.0136], ["C", 0.6691, 0.1693, 0.0111], ["C", 0.8354, 0.4999, 0.0142], ["C", 0.0037, 0.8339, 0.0143], ["C", 0.0013, 0.3299, 0.0145], ["Si", 0.1678, 0.6669, 0.0542], ["Si", 0.3345, 0.0002, 0.054], ["Si", 0.1679, 0.1676, 0.055], ["Si", 0.3333, 0.5003, 0.0532], ["Si", 0.5, 0.8331, 0.0529], ["Si", 0.5009, 0.3335, 0.0526], ["Si", 0.6659, 0.6658, 0.0539], ["Si", 0.8324, 0.9995, 0.0549], ["Si", 0.6669, 0.1679, 0.0529], ["Si", 0.8324, 0.499, 0.0542], ["Si", 0.0006, 0.8328, 0.0553], ["Si", 0.0003, 0.3329, 0.0544], ["C", 0.1667, 0.5, 0.0676], ["C", 0.3333, 0.8333, 0.0676], ["C", 0.1667, 1.0, 0.0676], ["C", 0.3333, 0.3333, 0.0676], ["C", 0.5, 0.6667, 0.0676], ["C", 0.5, 0.1667, 0.0676], ["C", 0.6667, 0.5, 0.0676], ["C", 0.8333, 0.8333, 0.0676], ["C", 0.6667, 1.0, 0.0676], ["C", 0.8333, 0.3333, 0.0676], ["C", 0.0, 0.6667, 0.0676], ["C", 0.0, 0.1667, 0.0676], ["Si", 0.1667, 0.5, 0.1083], ["Si", 0.3333, 0.8333, 0.1083], ["Si", 0.1667, 1.0, 0.1083], ["Si", 0.3333, 0.3333, 0.1083], ["Si", 0.5, 0.6667, 0.1083], ["Si", 0.5, 0.1667, 0.1083], ["Si", 0.6667, 0.5, 0.1083], ["Si", 0.8333, 0.8333, 0.1083], ["Si", 0.6667, 1.0, 0.1083], ["Si", 0.8333, 0.3333, 0.1083], ["Si", 0.0, 0.6667, 0.1083], ["Si", 0.0, 0.1667, 0.1083], ["C", 0.1667, 0.6667, 0.1219], ["C", 0.3333, 0.0, 0.1219], ["C", 0.1667, 0.1667, 0.1219], ["C", 0.3333, 0.5, 0.1219], ["C", 0.5, 0.8333, 0.1219], ["C", 0.5, 0.3333, 0.1219], ["C", 0.6667, 0.6667, 0.1219], ["C", 0.8333, 0.0, 0.1219], ["C", 0.6667, 0.1667, 0.1219], ["C", 0.8333, 0.5, 0.1219], ["C", 0.0, 0.8333, 0.1219], ["C", 0.0, 0.3333, 0.1219], ["Si", 0.1667, 0.6667, 0.1625], ["Si", 0.3333, 0.0, 0.1625], ["Si", 0.1667, 0.1667, 0.1625], ["Si", 0.3333, 0.5, 0.1625], ["Si", 0.5, 0.8333, 0.1625], ["Si", 0.5, 0.3333, 0.1625], ["Si", 0.6667, 0.6667, 0.1625], ["Si", 0.8333, 0.0, 0.1625], ["Si", 0.6667, 0.1667, 0.1625], ["Si", 0.8333, 0.5, 0.1625], ["Si", 0.0, 0.8333, 0.1625], ["Si", 0.0, 0.3333, 0.1625], ["C", 1.0, 0.5, 0.1759], ["C", 0.1667, 0.8333, 0.1759], ["C", 0.0, 0.0, 0.1759], ["C", 0.1667, 0.3333, 0.1759], ["C", 0.3333, 0.6667, 0.1759], ["C", 0.3333, 0.1667, 0.1759], ["C", 0.5, 0.5, 0.1759], ["C", 0.6667, 0.8333, 0.1759], ["C", 0.5, 1.0, 0.1759], ["C", 0.6667, 0.3333, 0.1759], ["C", 0.8333, 0.6667, 0.1759], ["C", 0.8333, 0.1667, 0.1759], ["Si", 1.0, 0.5, 0.2167], ["Si", 0.1667, 0.8333, 0.2167], ["Si", 0.0, 0.0, 0.2167], ["Si", 0.1667, 0.3333, 0.2167], ["Si", 0.3333, 0.6667, 0.2167], ["Si", 0.3333, 0.1667, 0.2167], ["Si", 0.5, 0.5, 0.2167], ["Si", 0.6667, 0.8333, 0.2167], ["Si", 0.5, 1.0, 0.2167], ["Si", 0.6667, 0.3333, 0.2167], ["Si", 0.8333, 0.6667, 0.2167], ["Si", 0.8333, 0.1667, 0.2167], ["C", 0.1667, 0.6667, 0.2302], ["C", 0.3333, 0.0, 0.2302], ["C", 0.1667, 0.1667, 0.2302], ["C", 0.3333, 0.5, 0.2302], ["C", 0.5, 0.8333, 0.2302], ["C", 0.5, 0.3333, 0.2302], ["C", 0.6667, 0.6667, 0.2302], ["C", 0.8333, 0.0, 0.2302], ["C", 0.6667, 0.1667, 0.2302], ["C", 0.8333, 0.5, 0.2302], ["C", 0.0, 0.8333, 0.2302], ["C", 0.0, 0.3333, 0.2302], ["H", 0.1667, 0.6667, 0.2532], ["H", 0.3333, 0.0, 0.2532], ["H", 0.1667, 0.1667, 0.2532], ["H", 0.3333, 0.5, 0.2532], ["H", 0.5, 0.8333, 0.2532], ["H", 0.5, 0.3333, 0.2532], ["H", 0.6667, 0.6667, 0.2532], ["H", 0.8333, 0.0, 0.2532], ["H", 0.6667, 0.1667, 0.2532], ["H", 0.8333, 0.5, 0.2532], ["H", 0.0, 0.8333, 0.2532], ["H", 0.0, 0.3333, 0.2532], ["O", 0.5379, 0.7456, 0.9118], ["Al", 0.3258, 0.0015, 0.9472], ["O", 0.7579, 0.4338, 0.6949], ["Al", 0.4047, 0.5405, 0.7079], ["In", 0.0206, 0.1384, 0.9396], ["Al", 0.0398, 0.6037, 0.8843], ["Al", 0.2227, 0.92, 0.7625], ["O", 0.6687, 0.1789, 0.7894], ["O", 0.9725, 0.7961, 0.6743], ["O", 0.4336, 0.7131, 0.7189], ["In", 0.4749, 0.5492, 0.8251], ["O", 0.447, 0.961, 0.8545], ["O", 0.4679, 0.2451, 0.8906], ["O", 0.5079, 0.884, 0.8065], ["O", 0.6996, 0.6174, 0.9194], ["Al", 0.6007, 0.0708, 0.8233], ["Al", 0.5675, 0.3335, 0.7074], ["In", 0.8093, 0.9345, 0.8164], ["N", 0.4096, 0.5708, 0.7818], ["O", 0.3044, 0.1371, 0.9641], ["In", 0.1504, 0.6558, 0.9416], ["N", 0.0189, 0.7601, 0.8717], ["O", 0.0202, 0.9984, 0.909], ["Al", 0.0966, 0.295, 0.7175], ["O", 0.0314, 0.5692, 0.7221], ["O", 0.6552, 0.1615, 0.6656], ["O", 0.7589, 0.0783, 0.837], ["O", 0.8469, 0.1571, 0.9648], ["O", 0.1151, 0.0014, 0.7528], ["O", 0.9643, 0.3773, 0.6698], ["Al", 0.5354, 0.6738, 0.6482], ["O", 0.9762, 0.9801, 0.6272], ["O", 0.7991, 0.0082, 0.67], ["Al", 0.5974, 0.6837, 0.9402], ["Al", 0.3641, 0.8287, 0.6477], ["O", 0.408, 0.6681, 0.8528], ["O", 0.2325, 0.0457, 0.8571], ["O", 0.5628, 0.3749, 0.7888], ["O", 0.1937, 0.2679, 0.8016], ["O", 0.0716, 0.7865, 0.7835], ["In", 0.7764, 0.6414, 0.7028], ["Al", 0.8019, 0.3126, 0.6454], ["Al", 0.7897, 0.5488, 0.9403], ["O", 0.3907, 0.5386, 0.6706], ["Al", 0.4556, 0.3885, 0.8769], ["N", 0.9289, 0.539, 0.9172], ["O", 0.4611, 0.2582, 0.6763], ["O", 0.6888, 0.8306, 0.9642], ["Al", 0.1373, 0.8197, 0.6629], ["In", 0.3388, 0.3334, 0.6533], ["Al", 0.3921, 0.6448, 0.8912], ["O", 0.1477, 0.2749, 0.7518], ["O", 0.2174, 0.4831, 0.7163], ["O", 0.6611, 0.8318, 0.6236], ["O", 0.1679, 0.8161, 0.6256], ["In", 0.5909, 0.5459, 0.7626], ["N", 0.161, 0.3469, 0.6299], ["N", 0.4958, 0.9917, 0.6259], ["O", 0.269, 0.9478, 0.9121], ["In", 0.8604, 0.0682, 0.8766], ["In", 0.6542, 0.8794, 0.7034], ["O", 0.8184, 0.6098, 0.7492], ["O", 0.5174, 0.8312, 0.6654], ["Al", 0.0945, 0.1236, 0.7767], ["O", 0.3219, 0.9511, 0.6693], ["O", 0.347, 0.4582, 0.8933], ["O", 0.8323, 0.6767, 0.6235], ["In", 0.7821, 0.1437, 0.7576], ["O", 0.5772, 0.238, 0.7367], ["Al", 0.1871, 0.1774, 0.835], ["In", 0.091, 0.841, 0.8288], ["In", 0.9815, 0.5768, 0.7661], ["Al", 0.905, 0.4096, 0.7036], ["O", 0.194, 0.676, 0.6727], ["O", 0.2003, 0.7163, 0.8263], ["O", 0.355, 0.3336, 0.8443], ["O", 0.7046, 0.3717, 0.961], ["O", 0.0552, 0.0077, 0.8132], ["O", 0.9153, 0.2718, 0.7242], ["Al", 0.228, 0.6606, 0.7141], ["In", 0.6876, 0.4192, 0.8264], ["O", 0.8596, 0.6766, 0.9671], ["In", 0.1264, 0.3723, 0.8827], ["O", 0.8987, 0.0514, 0.7761], ["O", 0.8972, 0.5243, 0.8105], ["O", 0.3508, 0.1685, 0.6265], ["O", 0.4817, 0.0127, 0.963], ["Al", 0.6588, 0.0062, 0.6467], ["O", 0.5698, 0.2073, 0.8386], ["O", 0.7869, 0.8198, 0.7242], ["O", 0.5015, 0.5204, 0.6244], ["O", 0.0631, 0.1959, 0.8564], ["O", 0.2134, 0.6243, 0.8986], ["O", 0.1579, 0.3086, 0.9644], ["O", 0.096, 0.4747, 0.7887], ["O", 0.3244, 0.667, 0.9634], ["Al", 0.5302, 0.2071, 0.7726], ["O", 0.1795, 0.8399, 0.9654], ["O", 0.6192, 0.9586, 0.7417], ["O", 0.6929, 0.7147, 0.6692], ["N", 0.6213, 0.5305, 0.855], ["O", 0.82, 0.1679, 0.6244], ["O", 0.0083, 0.4832, 0.9678], ["O", 0.2645, 0.7936, 0.744], ["Al", 0.0585, 0.5321, 0.8222], ["O", 0.3674, 0.052, 0.7812], ["In", 0.9959, 0.1631, 0.6535], ["Al", 0.8539, 0.8107, 0.6475], ["Al", 0.1324, 0.9443, 0.8911], ["In", 0.7927, 0.6954, 0.8791], ["O", 0.1401, 0.2262, 0.6875], ["Al", 0.469, 0.1249, 0.6526], ["In", 0.4527, 0.7864, 0.7646], ["O", 0.5161, 0.5305, 0.9634], ["O", 0.6774, 0.3355, 0.6244], ["In", 0.8609, 0.3256, 0.9371], ["O", 0.989, 0.4879, 0.6239], ["O", 0.805, 0.8723, 0.8591], ["O", 0.3164, 0.6617, 0.6256], ["Al", 0.4278, 0.1122, 0.8649], ["Al", 0.2197, 0.4133, 0.7792], ["N", 0.9425, 0.2311, 0.9081], ["Al", 0.137, 0.5071, 0.6465], ["Al", 0.384, 0.8005, 0.8356], ["O", 0.0271, 0.4724, 0.8579], ["N", 0.5361, 0.4871, 0.719], ["In", 0.898, 0.8337, 0.7611], ["O", 0.7318, 0.7427, 0.7927]]}, "definitions": "The barrier for holes is the channel's valence edge less the insulator's, and that for electrons is the insulator's conduction edge less the channel's. By our own rule, the glass's valence edge passes over one filled level for every 20 anions, which in oxides usually puts it 0.2 to 0.7 eV under the highest, and with nitrogen can put it further. Its conduction edge passes over up to as many empty levels that are spread over fewer than ten atoms.", "run_times": ["r²SCAN and HSE06 on the channel's crystal (8 atoms): 8 s on 16 vCPUs (Intel Xeon).", "melt, quench and vibrations of the glass with PET-MAD, 6 runs (122 atoms): 2,618 to 3,286 s each on 4 vCPUs (AMD EPYC).", "r²SCAN relaxation of the glass in the DFT code, 6 runs (122 atoms): 115 to 211 s each on 16 vCPUs (AMD EPYC, Intel Xeon).", "levels of the glass in the DFT code, once with HSE06 and twice with dielectric-dependent PBE0, 6 runs (122 atoms): 217 to 727 s each on 16 vCPUs (AMD EPYC, Intel Xeon).", "melt and quench of the insulator on the channel with PET-MAD, 10 runs (296 atoms): 1,375 to 2,156 s each on 16 vCPUs (AMD EPYC).", "r²SCAN relaxation of the stack in the DFT code, 10 runs (392 atoms): 170 to 705 s each on 16 vCPUs (AMD EPYC, Intel Xeon)."]}